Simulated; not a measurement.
{"formula": "ZnSiP", "space_group": "C2/m", "property": "orbital make-up of the electronic states", "method": {"name": "r²SCAN, with Löwdin's projections of the states", "program": "our DFT code", "known_error": "In our tests on 61 crystals, our DFT code and VASP agreed within 0.05 eV on a centre and 1 point on a share nine times in ten, but another choice of orbitals often changes a share by 10 to 60% of itself, and typically moves a centre by 0.1 eV, or by 0.3 for an early metal's d and 0.7 for a metal's p."}, "notes": ["Our DFT code projects the states on free atoms' orbitals, made orthogonal by Löwdin's method, and our own script averages over energy, so counts and shares are approximate.", "A shell's centre is the mean energy of the middle 80% of its filled states, over all its element's atoms, and its marks are the means around their 10% and 90% points. Its count includes its share of the bonds, so a formally empty shell has one too.", "In our tests against measurement (in arXiv:1505.05245 and arXiv:2007.11150), r²SCAN put the d states of Zn and Cd 1.6 to 3.2 eV too high.", "Energies are from the Fermi level, and states are counted down to −17 eV. A shell may have gaps between its marks, so its centre is a mean and needn't be a level. Weight in a distant band can pull a mark far out, and the centre too.", "Densities of states are of both spins, and are converged to about 5%, except beside narrow peaks and in dips. Those at the Fermi level are averaged over about 0.1 eV, so beside a steep edge they take in its tail.", "The rest of the states lies in shells that aren't named, such as most elements' outer s, or in no orbital, as between the atoms. Most metals' empty p shells aren't projected on, so their neighbours' counts and shares take in part of that weight."], "caution": "The crystal's structure or ground state is in some doubt; see the notes after the results.", "structure": {"cell": {"a": 6.875, "b": 3.97, "c": 8.817, "beta": 108}, "sites": [["Zn", "4i", 0.166, 0, 0.3631], ["Si", "4i", 0.3151, 0, 0.955], ["P", "4i", 0.1859, 0, 0.6851]], "relaxed_in": "r²SCAN", "starting_structure": "a calculated one from the Alexandria database"}, "values": {"filled_shells": {"Zn 3d": {"electrons_per_atom": 10.0, "centre_eV": -7.83, "lower_mark_eV": -8.1, "upper_mark_eV": -7.2}, "Si 3p": {"electrons_per_atom": 2.7, "centre_eV": -4.78, "lower_mark_eV": null, "upper_mark_eV": -2.1}, "P 3p": {"electrons_per_atom": 4.4, "centre_eV": -3.84, "lower_mark_eV": -7.6, "upper_mark_eV": -1.6}}, "states_at_the_fermi_level_per_eV_per_atom": 0.009, "mean_states_per_eV_per_atom_in_ranges_from_the_fermi_level": {"−1.5 to 0 eV": 0.13, "−0.3 to 0 eV": 0.017, "0 to 0.3 eV": 0.012, "0 to 1.5 eV": 0.22}, "shares_at_the_fermi_level_percent": {"P 3p": 36, "Si 3p": 27, "Zn 3d": 3, "the rest": 34}, "states_at_the_fermi_level_per_eV_per_atom_of_its_element": {"Zn 3d": 0.001, "Si 3p": 0.007, "P 3p": 0.01}}, "ground_state": {"method": "r²SCAN", "program": "our DFT code", "energy_above_hull_meV_per_atom": 67, "magnetic_order": "none"}, "notes_on_the_results": {"notes": ["Part of Si 3p lies far down, among the s bands, which pull its lower mark down to −10.2 eV, so that isn't given as a value.", "Within 1.5 eV of the Fermi level the density of states, per eV and atom and averaged over about 0.1 eV, is highest (0.50) at +1.45 eV. Within 1.5 eV of the Fermi level it is lowest (0.006) at +0.05 eV.", "The remaining notes are on the crystal's structure and ground state.", "The ground state's bands, in r²SCAN, touch or overlap only slightly, and that functional can close a real gap."]}, "run_times": {"this_property": ["Our DFT code, r²SCAN single point with density of states (6 atoms, 9×9×9 k-mesh, 20×20×20 k-mesh for the density of states): 34 s on 16 vCPUs (AMD EPYC)."]}}